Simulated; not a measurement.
{"formula": "CsAgTcCl6", "space_group": "P-31c", "property": "magnetic ground state among collinear orders", "method": {"name": "r²SCAN+rVV10", "program": "dft", "known_error": "On insulators without a U in our tests, it told rightly whether a magnet has a net moment or is an antiferromagnet in 124 of 135, missed measured ordered moments by 0.4 μB on average, and gave an order to 9 of 22 that really have none. Its competing phases and elements may have used any of our builds. Put on one zero, their energies agreed within 0.13 meV per atom in nine of ten, but about one magnetic run in fifty ended in another state."}, "notes": ["The moments are spins alone, and a site's is that within a sphere whose radius is about 0.4 of its atom's shortest bond. That holds only a third to three quarters of a 4d or 5d ion's spin.", "Without a U, the gap in r²SCAN+rVV10 of a compound with moments on an open d shell can be several times too narrow.", "The nearest spins form triangles, whose three spins can't all be opposed. So a non-collinear order, which this search leaves out, may be lower."], "caution": "Some of these results are doubtful; see the notes after them.", "structure": {"cell": {"a": 6.713, "c": 14.93}, "sites": [["Cs", "2b", 0, 0, 0], ["Ag", "2c", "1/3", "2/3", 0.25], ["Tc", "2d", "2/3", "1/3", 0.25], ["Cl", "12i", 0.0408, 0.3863, 0.658]], "relaxed_in": "r²SCAN+rVV10", "starting_structure": "a calculated one from the Alexandria database"}, "values": {"magnetic_order": "antiferromagnetic", "kind_of_order_is_decided_in_this_method": true, "net_moment_μB_per_formula_unit": 0.0, "site_moments_μB": {"Tc": [2.04, -2.04], "Cl": [0.04, -0.04]}, "list_of_orders": [{"order": "the ground state's order (spins opposed in 2/3 of the Tc–Tc pairs at 6.71 Å and 1/3 at 8.41 Å)", "energy_meV_per_magnetic_atom": -6.1}, {"order": "spins opposed in 2/3 of the Tc–Tc pairs at 6.71 Å and half at 8.41 Å", "energy_meV_per_magnetic_atom": -5.9}, {"order": "spins opposed in 2/3 of the Tc–Tc pairs at 6.71 Å and 2/3 at 8.41 Å", "energy_meV_per_magnetic_atom": -5.9}, {"order": "spins opposed in none of the Tc–Tc pairs at 6.71 Å and all at 8.41 Å", "energy_meV_per_magnetic_atom": -0.3}, {"order": "parallel spins", "energy_meV_per_magnetic_atom": 0}]}, "ground_state": {"method": "r²SCAN+rVV10", "program": "dft", "energy_above_hull_meV_per_atom": 78}, "notes_on_the_results": {"notes": ["By their coarse meshes of k-points, the list's energies can be several meV off.", "Spins are opposed in 2/3 of the Tc–Tc pairs at 6.71 Å and in 1/3 at 8.41 Å. The spins form (100) layers 1.9 to 3.9 Å apart, two up and two down. With its spins parallel, the net moment is 3.00 μB per formula unit, which counts the spin outside the spheres too.", "This is the lowest state found from seven collinear starts. The list's distances and energies, per Tc, are from rougher runs with fewer k-points, on the structure relaxed from parallel spins. With the full k-points, and relaxed only where that promised a gain, this state lies 6.0 meV per Tc below parallel spins. Relaxing this order promised next to no gain, so its structure is the one to which the parallel start relaxed. The list leaves out further states, from −0.1 up."]}}